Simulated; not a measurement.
{"formula": "Pr2MgIrO6", "space_group": "P2_1/c", "property": "electric field gradients and quadrupole couplings", "method": {"name": "r²SCAN", "program": "our DFT code", "known_error": "These runs use our DFT code's usual PAW data, as the ground state did."}, "notes": ["The gradients are for atoms at rest. Vzz is the tensor's principal value of largest size. A coupling is the size of eQVzz/h, for the isotope's tabulated quadrupole moment Q (Stone, IAEA, INDC(NDS)-0833, 2021). A site's number counts its element's sites in the structure's order.", "Spin–orbit coupling is left out, which can move the gradients at and beside Ir. In our tests it moved some heavy elements' by next to nothing, and Bi's in Bi₂Se₃ by over half.", "The gradients are those of the magnetic state, whose order, uneven filling of the orbitals or slight distortion can give a site a gradient or an asymmetry that the structure's symmetry forbids. Where it makes a site's atoms differ, the largest is given. An NQR line leaves out the hyperfine field of that order, which would split it.", "The gradient at Ir depends on how its open d shell is filled, which spin–orbit coupling, left out here, can change. In our tests on four salts of Fe with nearly degenerate d orbitals, the splittings were mostly 1.6 to 3 times too large.", "Any hyperfine field from the 4f moments of Pr is left out.", "The remaining notes are on the crystal's structure and ground state.", "Pr is calculated as trivalent, with its 4f electrons held in the core, so their moment and levels are left out. Its PAW file is pslibrary's, regenerated with an added f projector that was set by agreement with VASP.", "Pr's filled 4f level can really lie above the anions' bands, and narrow the gap greatly.", "r²SCAN can choose the wrong magnetic order, or give one to a crystal that really has none."], "caution": "The crystal's structure or ground state is in some doubt; see the notes after the results.", "structure": {"cell": {"a": 5.521, "b": 5.704, "c": 9.592, "beta": 125.47}, "sites": [["Pr", "4e", 0.2641, 0.0548, 0.7485], ["Mg", "2a", 0, 0, 0], ["Ir", "2d", 0.5, 0, 0.5], ["O", "4e", 0.1654, 0.0213, 0.2529], ["O", "4e", 0.253, 0.7084, 0.0489], ["O", "4e", 0.3468, 0.2124, 0.0459]], "relaxed_in": "r²SCAN", "starting_structure": "a calculated one from the Materials Project"}, "values": {"sites": {"Pr": {"Vzz_1e21_V_per_m2": null}, "Mg": {"Vzz_1e21_V_per_m2": 0.63, "asymmetry": 0.44, "isotope": "25Mg", "quadrupole_coupling_size_MHz": 3.04, "highest_NQR_line_MHz": 0.879}, "Ir": {"Vzz_1e21_V_per_m2": -28.7, "asymmetry": 0.15, "Vzz_axis": "towards a neighbouring O", "isotope": "191Ir", "quadrupole_coupling_size_MHz": 565, "highest_NQR_line_MHz": 284}, "O1": {"Vzz_1e21_V_per_m2": 7.07, "asymmetry": 0.39, "isotope": "17O", "quadrupole_coupling_size_MHz": 4.38, "highest_NQR_line_MHz": 1.28}, "O2": {"Vzz_1e21_V_per_m2": 8.28, "asymmetry": 0.32, "isotope": "17O", "quadrupole_coupling_size_MHz": 5.13, "highest_NQR_line_MHz": 1.51}, "O3": {"Vzz_1e21_V_per_m2": 7.54, "asymmetry": 0.45, "isotope": "17O", "quadrupole_coupling_size_MHz": 4.67, "highest_NQR_line_MHz": 1.35}}}, "ground_state": {"method": "r²SCAN", "program": "our DFT code", "energy_above_hull_meV_per_atom": 0, "magnetic_order_without_4f_moments": "ferromagnetic", "kind_of_order_is_decided_in_this_method": false}, "notes_on_the_results": {"notes": ["In 10²¹ V/m², Vzz comes out as −9.82 (asymmetry 0.37) at Pr. That isn't given as a value, since the 4f electrons are frozen as a round shell, which leaves out their own gradient.", "By Löwdin's projections in our DFT code, Ir's d orbitals hold 7.04 electrons, and dxy + dx²−y² − (dxz + dyz)/2 − dz² is −0.51, with z along the axis of Vzz. These counts move charge from anions to cations, so they compare only between sites with like neighbours, and to about 0.03 electron. A positive imbalance makes Vzz more positive, but uneven p orbitals, which aren't counted, often outweigh it.", "The gradient at Ir is less sure than the known error says.", "The remaining notes are on the crystal's structure and ground state.", "The magnetic order is undecided, since the lowest states are too close to rank with confidence.", "The gap depends on the order: in r²SCAN and on the same k-points, another state, with opposed spins and no net moment, has a gap that is 0.17 eV wider.", "Without a U, the gap in r²SCAN of a compound with moments on an open d shell can be several times too narrow.", "The ground state leaves out spin–orbit coupling, which is strong on Ir, and can change or remove the moments, and with them the order and any gap.", "A further run with spin–orbit coupling ended with markedly other moments than the ground state's, which may or may not be the coupling's doing."]}, "run_times": {"this_property": ["Our DFT code, r²SCAN single point with electric field gradients (20 atoms, 160 k-points, spin-polarised): 4.3 min on 4 vCPUs (Intel Xeon).", "Our DFT code, r²SCAN single point (20 atoms, 160 k-points, spin-polarised): 34 s on 16 vCPUs (AMD EPYC).", "Together these used 26 vCPU-minutes."]}}